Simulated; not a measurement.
{"molecule": "RuEt(CO)2", "what": "The cross section and rate for the ionisation of dicarbonyl(ethyl)ruthenium by electrons, with its polarisability, in the gas", "formula": "C4H5O2Ru", "ligands": {"Et": "ethyl", "CO": "carbonyl"}, "about": "Each species is calculated as one molecule in vacuum, in its lowest form found. Molecules are chosen to fill series, and some have never been made.", "note": "RuEt(CO)2 has 1 further Ru–H contact at a bonding distance (1.87 Å).", "series": ["The ions of Ru(CO)2X, in the gas", "The ions of RuEt(CO)ₙ, in the gas"], "method": {"structure": "The lowest form found of the neutral, a doublet, from starts that the learned potential OrbMol-v2 proposed. It was relaxed in ωB97X-D3(BJ), in PySCF.", "cross_section": "The binary-encounter-Bethe (BEB) model of Kim and Rudd (Phys. Rev. A 50, 3954), a formula with no fitted constant, on the binding and kinetic energies of Hartree–Fock orbitals from PySCF 2.15.1. Those are in def2-TZVP. The level with the largest share (97%) of the orbital that ωB97X-D3(BJ)'s ion lacks is moved to ωB97M-V's vertical ionisation energy, as is any that lies above that, and the others keep Hartree–Fock's energies, which are often too deep. The rates depend strongly on those levels, so they're rougher than the peak. It's the total over all the ions that a collision gives, but leaves out excitation followed by autoionisation. Orbitals of like energies are listed together. Atoms beyond Ne have that basis uncontracted, and SBKJC core potentials, after Huo and Kim (Chem. Phys. Lett. 319, 576). Ionisation from those cores is left out.", "on_G₀W₀'s_levels": "The same sum, on ωB97X-D3(BJ)'s orbitals in that basis, with their binding energies from PySCF's G₀W₀ (density-fitted, by analytic continuation), and with no level moved. Each estimates a band of the photoelectron spectrum, without spin–orbit coupling, though beyond about 20 eV a real band often breaks up into satellites. Levels that DFT puts deeper than 40 eV only keep DFT's energies, and are marked so. A level's make-up is Löwdin's, in the free atoms' orbitals. Each spin has levels of its own, which only roughly stand for the ion's multiplets.", "dipole_and_polarisability": "ωB97M-V without its VV10 term, in PySCF, with all electrons in x2c-TZVPPall and diffuse functions. The polarisability is the electronic part alone, from the dipole in small static fields."}, "checks_against_measurements": ["On 1 measured peak cross section of a transition metal's compound, BEB on Hartree–Fock's levels is off by 0.30 Å² (2.0%), but that is too few to judge. BEB on G₀W₀'s levels is off by 9.7%.", "The rates, and the cross sections away from the peak, aren't checked.", "On 23 measured first photoelectron bands of transition metals' compounds (mostly closed shells), G₀W₀ is off by a mean of 0.25 eV (2.6%) and at most 0.7 eV, which passes the limit of 5% that was set beforehand. Their deeper levels aren't checked.", "On 16 measured polarisabilities (of hydrides, halides, three metallocenes and OsO4), ωB97M-V is off by a mean of 0.31 Å³ (3.6%), which passes the limit of 6% that was set beforehand, as do its trends. It had no case like this one, so this counts as unchecked."], "vertical_ionisation_energy_eV": {"ωB97M-V": 8.34, "PBE0-D3(BJ)": 8.43, "r²SCAN-D4": 8.54, "B2GP-PLYP-D3(BJ)": 8.6, "CCSD(T)": 8.44}, "Hartree–Fock_orbitals_[binding_eV,kinetic_eV,electrons]": [[9.2, 36.3, 1], [9.5, 38.0, 1], [9.8, 54.0, 1], [9.9, 62.3, 1, "moved to the ionisation energy"], [10.4, 63.2, 1], [10.7, 60.7, 3], [11.0, 64.0, 1], [13.7, 29.0, 2], [14.7, 31.9, 2], [16.0, 33.1, 2], [17.0, 27.7, 1], [17.0, 32.0, 1], [17.0, 52.4, 4], [17.4, 50.0, 5], [17.4, 51.9, 1], [18.0, 46.9, 2], [21.7, 68.3, 4], [22.6, 33.8, 2], [28.1, 35.5, 2], [40.7, 77.5, 4], [57.7, 60.5, 1], [59.0, 59.2, 2], [60.7, 59.5, 3], [86.1, 37.1, 1], [87.9, 37.0, 1], [307.5, 436.1, 8], [561.7, 794.4, 4]], "BEB_cross_section_Å²": {"10 eV": 0.209, "12 eV": 0.972, "15 eV": 2.32, "20 eV": 5.19, "30 eV": 10.1, "50 eV": 14.5, "70 eV": 15.8, "100 eV": 15.8, "200 eV": 13.1, "500 eV": 7.97, "1000 eV": 4.9}, "its_peak": {"eV": 83, "Å²": 15.9}, "BEB_rate_coefficient_for_Maxwellian_electrons_m³_per_s": {"kT = 2 eV": {"value": 4.7e-16, "with_the_methods'_highest_and_lowest_ionisation_energies": [4.5e-16, 4.7e-16]}, "kT = 3 eV": {"value": 3.3e-15, "with_the_methods'_highest_and_lowest_ionisation_energies": [3.3e-15, 3.3e-15]}, "kT = 5 eV": {"value": 2e-14, "with_the_methods'_highest_and_lowest_ionisation_energies": [2e-14, 2e-14]}, "kT = 10 eV": {"value": 1e-13, "with_the_methods'_highest_and_lowest_ionisation_energies": [1e-13, 1e-13]}}, "on_G₀W₀'s_levels": {"G₀W₀_levels_[binding_eV,kinetic_eV,electrons,make-up]": [[8.4, 62.2, 1, "82% Ru 4d"], [8.7, 48.0, 1, "48% Ru 4d, 32% C 2p"], [8.8, 54.7, 1, "55% Ru 4d, 24% C 2p"], [8.8, 62.8, 2, "84% Ru 4d"], [9.1, 43.0, 1, "52% C 2p, 27% Ru 4d"], [9.2, 54.6, 2, "56% Ru 4d, 23% C 2p"], [9.2, 63.5, 1, "86% Ru 4d"], [13.1, 29.4, 2, "52% C 2p, 43% H 1s"], [13.7, 34.9, 2, "59% C 2p, 26% H 1s"], [14.7, 39.7, 2, "53% C 2p"], [15.3, 53.9, 6, "53% O 2p, 27% C 2p"], [15.5, 50.3, 4, "56% O 2p, 32% C 2p"], [15.9, 44.3, 2, "36% C 2p, 27% O 2p"], [16.0, 26.2, 2, "63% C 2p, 28% H 1s"], [18.5, 67.1, 4, "46% O 2p, 23% C 2s"], [20.3, 34.6, 2, "37% C 2s, 35% H 1s"], [24.6, 36.4, 2, "59% C 2s, 28% H 1s"], [34.3, 78.6, 4, "57% O 2s"], [52.4, 60.0, 3, "98% Ru 4p", "DFT's"], [53.3, 60.0, 3, "98% Ru 4p", "DFT's"], [76.3, 37.4, 2, "94% Ru 4s", "DFT's"], [281.3, 435.5, 8, "99% C 1s", "DFT's"], [524.8, 793.7, 4, "100% O 1s", "DFT's"]], "BEB_cross_section_Å²": {"10 eV": 0.601, "12 eV": 1.71, "15 eV": 3.39, "20 eV": 7.21, "30 eV": 12.9, "50 eV": 17.6, "70 eV": 18.8, "100 eV": 18.6, "200 eV": 15.2, "500 eV": 9.13, "1000 eV": 5.59}, "its_peak": {"eV": 79, "Å²": 18.9}, "BEB_rate_coefficient_for_Maxwellian_electrons_m³_per_s": {"kT = 2 eV": 8.1e-16, "kT = 3 eV": 5.2e-15, "kT = 5 eV": 2.9e-14, "kT = 10 eV": 1.3e-13}, "agreement": "Its first level, at 8.36 eV, is within 1% of ωB97M-V's vertical ionisation energy without its spin–orbit shift. Its peak is 18% above that on Hartree–Fock's levels, and its rate at kT = 3 eV is 56% above theirs."}, "in_ωB97M-V": {"dipole_moment_D": 2.86, "mean_polarisability_Å³": 13.9}, "atoms_in_ωB97X-D3(BJ)_Å": "Ru 0.000 0.000 0.000; C -0.262 -1.701 -1.592; C 1.108 -1.405 -1.075; H -0.655 -2.685 -1.340; H -1.110 -1.012 -1.114; H -0.419 -1.489 -2.649; H 1.561 -2.207 -0.496; H 1.801 -1.010 -1.815; C 1.355 0.825 0.981; O 2.197 1.322 1.573; C -1.400 1.094 0.743; O -2.227 1.744 1.187", "run_times": ["ωB97X-D3(BJ) relaxations of a neutral species, with its vibrations, and its single points in four functionals and with spin–orbit coupling, and its ions at that structure, its Hartree–Fock orbitals and its dipole in small fields, in PySCF (12 atoms): 1,474 s on 8 vCPUs (AMD EPYC).", "ωB97X-D3(BJ) single points of a neutral and its cation, with the neutral's Hartree–Fock orbitals and G0W0 levels, in PySCF (12 atoms): 118 s on 8 vCPUs (Intel Xeon)."]}